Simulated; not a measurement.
{"material": "amorphous SiO₂/largely crystalline HfO₂ with an oxide layer of 75% Te and 25% Zr", "family": "dipole layers between amorphous silica and largely crystalline hafnia", "design": {"dopant": "Te", "codopant": "Zr", "share": 25}, "added_cations_1e14_per_cm2": {"Te": 5.44, "Zr": 1.81}, "method": "Learned potentials made this structure. NEP89 quenched the two films, and PET-MAD relaxed them, and then, with every mass set to 25 u, melted the middle of the stack at 5000 K, held it at 3200 K for 4.5 ps, cooled it to 1400 K in 9 ps and then to 100 K, and relaxed it. r²SCAN at 500 eV (PAW, Γ point, dipole correction) then relaxed it for up to 12 steps, towards 0.12 eV/Å. Atoms tagged 0 stayed where the potentials put them, and those tagged 2 moved as one body. The undoped stacks' and crystalline oxides' values were calculated beforehand in the DFT code, with the same PAW files. A threshold shift is the vacuum step of a blank, which is the same stack with a layer of HfO₂, less this stack's.", "check_against_measurements": "This method missed its check: for six elements, differences between mean shifts were 0.32 V off, where 0.25 was allowed and predicting no change gives 0.44. That supports a large change's direction, and not its size. The other quantities are unchecked. No measured shift was compared for Te. No measured shift was compared for Zr.", "limits": "There is no silicon channel, gate metal or fixed charge, and the layer was put at the interface by hand. The potentials have no explicit long-range electrostatics. PET-MAD's energies favour large dipoles more than r²SCAN's do, so it probably exaggerates differences between layers. The slab's free faces can set its gap. The melt's height is fixed by an assumed volume for each oxide, which the added thickness mostly repeats.", "note": "This is one small glass. Its step scatters from glass to glass by 0.6 to 1.2 V, depending on the layer, so only the mean of many is a prediction. A state's shares are as the DFT code divides it among the atoms, and another division would give other shares.", "zero_of_the_shifts": "The blank only adds HfO₂ to HfO₂, which should shift nothing, yet its vacuum step lies 0.26 ± 0.05 V from that of the stack with no layer, for an unknown cause. So the zero of these shifts is unsure by about that much, and those from the blank were mostly more negative than the measured ones.", "threshold_shift_of_all_cells_V": {"mean": -0.697, "standard_error": 0.067, "cells": 126, "mean_from_the_stack_with_no_layer": -0.439}, "r2SCAN": {"vacuum_step_hafnia_less_silica_eV": 0.021, "slab_gap_eV": 2.536, "highest_filled_state_shares": {"O": 0.93, "Si": 0.0, "Hf": 0.06, "Te": 0.0, "Zr": 0.0}, "lowest_empty_state_shares": {"O": 0.45, "Si": 0.0, "Hf": 0.07, "Te": 0.47, "Zr": 0.0}, "threshold_shift_V": -0.475, "largest_force_left_eV_per_angstrom": 0.102, "dopants": {"Te": {"effective_coordination_number": 3.34, "oxygen_bond_angstrom": 1.921, "share_of_its_oxygens_on_Si": 0.14, "share_of_its_oxygens_on_Hf": 0.9}, "Zr": {"effective_coordination_number": 5.1, "oxygen_bond_angstrom": 2.068, "share_of_its_oxygens_on_Si": 0.42, "share_of_its_oxygens_on_Hf": 0.67}}, "Si_O_Si_bridges": 43, "oxygens_on_one_Si": 10, "O_O_bonds": 0}, "structure_from_the_learned_potentials": {"cell_angstrom": [10.5, 10.5, 30.0], "elements": "O O Si Si Si O O O Si O O Si O O Si O Si O Si Si O O O O O Si O Si O O O O Si O Si Si O O Si O O O O Si O O O O O O Si O O Si O O O O O O Si O Si O Si Si O O O Si Si O O O O O O O Hf O O Hf O Hf O Hf Hf O Hf O Hf Hf O O Hf O O O Hf O O O O O O Hf O O Hf O O Hf O O Hf O Hf O Hf O Hf Hf Hf O Hf O Hf O O O Hf O O O O O O O O O Hf O O Hf Te O Zr Te Te O O O O Zr O O Te O O O Te O O O O O O Te", "tags": "111000111001100110111010000111100000001000100111101011110011111010111000221111211121221112211211222122211221112111112111122122111212121122111112111111111111111111111111", "positions_angstrom": [[5.118, 9.496, 11.082], [9.347, 0.636, 10.916], [0.596, 5.954, 11.246], [5.177, 0.056, 7.032], [10.236, 8.836, 7.418], [8.065, 0.122, 8.731], [5.37, 2.422, 12.915], [1.897, 10.206, 10.748], [8.866, 1.566, 12.161], [1.141, 4.42, 7.812], [4.697, 5.555, 5.852], [1.195, 5.538, 14.261], [6.466, 3.901, 15.291], [2.021, 5.082, 5.447], [1.091, 3.98, 6.245], [1.068, 8.739, 12.919], [4.836, 9.175, 12.644], [6.965, 6.523, 6.995], [8.993, 9.949, 9.867], [4.812, 4.731, 9.657], [1.366, 6.341, 9.831], [5.476, 10.496, 8.595], [8.014, 6.705, 9.394], [4.266, 1.364, 6.633], [8.49, 2.088, 7.002], [3.159, 6.142, 5.977], [2.283, 10.496, 5.662], [5.176, 0.309, 10.128], [1.362, 6.007, 12.693], [1.28, 2.178, 10.282], [4.998, 6.084, 10.546], [9.384, 10.019, 6.622], [2.674, 8.983, 6.175], [4.204, 9.258, 6.753], [2.622, 1.268, 6.645], [8.585, 3.684, 6.659], [8.774, 4.814, 7.839], [2.877, 6.382, 7.564], [2.282, 1.018, 9.823], [6.706, 0.15, 6.426], [2.934, 7.616, 5.293], [1.292, 8.655, 7.007], [1.254, 0.659, 13.278], [8.154, 0.487, 7.153], [1.854, 2.555, 6.067], [8.219, 8.854, 10.782], [3.22, 4.543, 9.386], [8.366, 0.695, 13.437], [5.546, 3.603, 10.54], [9.471, 7.399, 7.225], [6.214, 2.562, 11.561], [7.084, 4.106, 6.068], [7.15, 6.66, 11.916], [0.885, 3.071, 11.556], [6.361, 1.156, 10.776], [4.803, 7.584, 12.737], [10.009, 3.853, 5.812], [5.543, 4.683, 8.215], [3.43, 9.918, 12.998], [9.734, 6.799, 11.397], [8.272, 7.236, 10.889], [5.235, 5.119, 13.098], [1.917, 9.958, 12.351], [2.164, 1.002, 8.205], [5.545, 6.311, 12.064], [2.068, 5.464, 8.628], [10.206, 2.424, 12.53], [3.839, 1.229, 10.201], [7.804, 2.787, 11.88], [8.352, 6.4, 7.858], [6.032, 5.204, 6.742], [10.206, 9.215, 8.999], [9.426, 3.406, 23.062], [1.92, 10.267, 22.443], [7.699, 9.9, 20.589], [5.75, 1.624, 18.345], [0.102, 4.286, 14.404], [3.319, 8.234, 20.965], [3.363, 8.667, 22.892], [6.047, 9.487, 16.94], [0.115, 9.076, 16.655], [1.351, 2.51, 14.39], [10.004, 8.751, 24.707], [5.766, 3.759, 21.786], [1.951, 1.672, 24.368], [3.132, 1.631, 22.705], [3.94, 1.154, 19.334], [4.962, 5.642, 21.952], [6.756, 2.519, 16.894], [4.18, 3.449, 22.858], [8.737, 1.488, 22.857], [0.748, 0.182, 20.686], [3.892, 8.434, 15.886], [6.861, 4.823, 23.602], [5.93, 10.261, 21.752], [5.315, 10.081, 19.754], [9.817, 7.101, 22.821], [7.263, 7.814, 24.633], [5.988, 6.687, 23.681], [8.015, 0.798, 16.67], [9.931, 10.242, 22.567], [1.555, 3.623, 22.568], [2.032, 8.719, 24.522], [4.828, 1.707, 21.168], [0.439, 0.534, 18.459], [0.677, 6.993, 24.282], [1.774, 6.882, 22.583], [9.956, 1.787, 21.068], [9.551, 7.396, 16.38], [2.476, 5.235, 20.513], [1.943, 5.098, 24.591], [9.976, 1.875, 17.378], [7.519, 4.767, 20.894], [2.836, 2.979, 18.82], [7.07, 10.44, 18.731], [2.155, 1.827, 20.898], [8.77, 5.31, 22.823], [10.446, 3.279, 18.842], [1.245, 3.675, 20.471], [0.58, 6.685, 15.235], [3.19, 6.934, 19.635], [3.074, 5.243, 22.882], [0.563, 3.455, 24.262], [3.514, 0.382, 17.341], [8.433, 8.61, 23.228], [9.946, 1.49, 24.55], [1.833, 9.651, 17.699], [10.01, 4.641, 20.98], [5.778, 1.317, 15.545], [7.43, 10.404, 23.226], [4.063, 0.17, 15.406], [9.967, 5.281, 24.603], [8.303, 8.634, 15.305], [5.447, 8.458, 22.445], [7.524, 6.995, 22.256], [9.758, 6.688, 18.292], [3.992, 6.834, 23.943], [4.358, 0.091, 23.13], [5.196, 4.308, 19.765], [0.076, 8.879, 19.995], [8.754, 3.199, 20.106], [1.394, 2.886, 16.527], [7.476, 4.13, 18.369], [0.738, 10.34, 24.156], [5.433, 7.722, 16.597], [0.009, 1.221, 15.428], [7.385, 10.334, 14.977], [9.08, 7.815, 19.683], [8.367, 4.335, 14.678], [8.732, 3.214, 16.179], [7.37, 2.373, 21.62], [3.282, 1.934, 14.705], [4.826, 6.989, 18.308], [4.603, 3.624, 14.306], [5.659, 9.741, 13.942], [8.344, 1.695, 18.782], [6.579, 5.48, 19.35], [8.339, 5.896, 15.658], [2.112, 7.774, 18.294], [8.179, 8.686, 18.238], [0.34, 9.852, 14.665], [2.561, 4.718, 14.785], [0.218, 4.406, 10.977], [2.487, 10.251, 19.591], [2.048, 10.017, 15.518], [2.084, 3.215, 12.6], [4.368, 3.631, 16.544], [2.686, 4.078, 17.269]]}, "structure_after_r2SCAN": {"cell_angstrom": [10.5, 10.5, 30.0], "elements": "O O Si Si Si O O O Si O O Si O O Si O Si O Si Si O O O O O Si O Si O O O O Si O Si Si O O Si O O O O Si O O O O O O Si O O Si O O O O O O Si O Si O Si Si O O O Si Si O O O O O O O Hf O O Hf O Hf O Hf Hf O Hf O Hf Hf O O Hf O O O Hf O O O O O O Hf O O Hf O O Hf O O Hf O Hf O Hf O Hf Hf Hf O Hf O Hf O O O Hf O O O O O O O O O Hf O O Hf Te O Zr Te Te O O O O Zr O O Te O O O Te O O O O O O Te", "tags": "111000111001100110111010000111100000001000100111101011110011111010111000221111211121221112211211222122211221112111112111122122111212121122111112111111111111111111111111", "positions_angstrom": [[5.245, 9.555, 11.02], [9.46, 0.716, 10.822], [0.636, 6.05, 11.166], [5.177, 0.056, 7.032], [10.236, 8.836, 7.418], [8.065, 0.122, 8.731], [5.578, 2.477, 12.833], [1.989, 10.223, 10.661], [8.977, 1.694, 12.028], [1.141, 4.42, 7.812], [4.697, 5.555, 5.852], [1.344, 5.679, 14.12], [6.67, 4.062, 15.109], [2.021, 5.082, 5.447], [1.091, 3.98, 6.245], [1.261, 8.816, 12.895], [4.933, 9.246, 12.568], [6.965, 6.523, 6.995], [9.031, 9.994, 9.855], [4.811, 4.79, 9.646], [1.37, 6.44, 9.744], [5.476, 10.496, 8.595], [8.043, 6.756, 9.387], [4.266, 1.364, 6.633], [8.49, 2.088, 7.002], [3.159, 6.142, 5.977], [2.283, 10.496, 5.662], [5.235, 0.387, 10.106], [1.492, 6.125, 12.545], [1.343, 2.24, 10.206], [5.016, 6.178, 10.468], [9.384, 10.019, 6.622], [2.674, 8.983, 6.175], [4.204, 9.258, 6.753], [2.622, 1.268, 6.645], [8.585, 3.684, 6.659], [8.774, 4.814, 7.839], [2.877, 6.382, 7.564], [2.347, 1.067, 9.8], [6.706, 0.15, 6.426], [2.934, 7.616, 5.293], [1.292, 8.655, 7.007], [1.387, 0.778, 13.11], [8.154, 0.487, 7.153], [1.854, 2.555, 6.067], [8.272, 8.927, 10.808], [3.214, 4.576, 9.417], [8.442, 0.858, 13.293], [5.582, 3.692, 10.518], [9.471, 7.399, 7.225], [6.348, 2.65, 11.452], [7.084, 4.106, 6.068], [7.162, 6.767, 11.883], [0.97, 3.185, 11.438], [6.45, 1.25, 10.658], [4.796, 7.661, 12.669], [10.009, 3.853, 5.812], [5.543, 4.683, 8.215], [3.574, 10.069, 12.899], [9.758, 6.853, 11.397], [8.306, 7.308, 10.872], [5.286, 5.198, 12.986], [2.052, 10.038, 12.269], [2.164, 1.002, 8.205], [5.562, 6.407, 11.984], [2.068, 5.464, 8.628], [10.31, 2.539, 12.427], [3.899, 1.309, 10.189], [7.944, 2.914, 11.663], [8.352, 6.4, 7.858], [6.032, 5.204, 6.742], [10.206, 9.215, 8.999], [9.661, 3.648, 22.77], [2.156, 10.509, 22.151], [7.958, 10.138, 20.313], [5.954, 1.817, 18.131], [0.249, 4.435, 14.234], [3.592, 8.441, 20.674], [3.598, 8.909, 22.599], [6.216, 9.62, 16.676], [0.3, 9.206, 16.47], [1.492, 2.65, 14.222], [10.24, 8.993, 24.414], [5.99, 4.007, 21.482], [2.186, 1.914, 24.076], [3.367, 1.873, 22.413], [4.14, 1.351, 19.078], [5.189, 5.897, 21.634], [6.97, 2.681, 16.7], [4.415, 3.691, 22.565], [8.973, 1.73, 22.565], [0.958, 0.406, 20.43], [4.013, 8.612, 15.687], [7.097, 5.065, 23.31], [6.158, 10.499, 21.481], [5.538, 10.276, 19.496], [10.052, 7.343, 22.528], [7.499, 8.056, 24.341], [6.223, 6.929, 23.389], [8.162, 0.931, 16.468], [10.166, 10.484, 22.274], [1.791, 3.865, 22.276], [2.267, 8.961, 24.229], [5.051, 1.938, 20.884], [0.652, 0.736, 18.218], [0.913, 7.235, 23.989], [2.01, 7.124, 22.291], [10.189, 2.038, 20.787], [9.706, 7.532, 16.21], [2.703, 5.439, 20.264], [2.179, 5.34, 24.299], [10.202, 2.086, 17.171], [7.733, 5.017, 20.599], [3.025, 3.19, 18.564], [7.285, 10.608, 18.473], [2.37, 2.043, 20.616], [9.006, 5.552, 22.53], [10.66, 3.523, 18.575], [1.458, 3.899, 20.208], [0.747, 6.823, 15.092], [3.484, 7.095, 19.402], [3.31, 5.485, 22.59], [0.798, 3.697, 23.97], [3.714, 0.54, 17.139], [8.669, 8.852, 22.936], [10.182, 1.732, 24.257], [2.034, 9.784, 17.519], [10.221, 4.894, 20.692], [5.912, 1.493, 15.359], [7.666, 10.646, 22.933], [4.219, 0.33, 15.219], [10.202, 5.523, 24.31], [8.449, 8.749, 15.138], [5.683, 8.7, 22.152], [7.754, 7.252, 21.953], [9.956, 6.84, 18.108], [4.228, 7.076, 23.651], [4.594, 0.333, 22.837], [5.411, 4.603, 19.453], [0.333, 9.095, 19.668], [8.968, 3.45, 19.827], [1.572, 3.058, 16.322], [7.677, 4.34, 18.094], [0.974, 10.582, 23.863], [5.583, 7.878, 16.279], [0.153, 1.382, 15.234], [7.525, 10.441, 14.824], [9.327, 8.022, 19.466], [8.536, 4.503, 14.488], [8.932, 3.355, 15.938], [7.598, 2.628, 21.332], [3.419, 2.084, 14.52], [5.077, 7.136, 17.992], [4.786, 3.687, 14.201], [5.804, 9.801, 13.819], [8.545, 1.934, 18.51], [6.829, 5.728, 19.045], [8.505, 6.034, 15.509], [2.379, 7.908, 18.076], [8.385, 8.839, 18.013], [0.481, 10.004, 14.532], [2.698, 4.856, 14.644], [0.268, 4.502, 10.863], [2.695, 10.439, 19.362], [2.179, 10.238, 15.367], [2.195, 3.366, 12.436], [4.535, 3.847, 16.355], [2.841, 4.291, 17.029]]}, "run_times": ["melt and quench of 2 cells with the learned potential PET-MAD, 64 runs (168 atoms): 2,189 to 7,628 s each on 4 vCPUs (AMD EPYC, Intel Xeon).", "r²SCAN relaxation, 128 runs (168 atoms): 124 to 956 s each on 16 vCPUs (AMD EPYC, Intel Xeon).", "HSE06 single point, 3 runs (168 atoms): 392 to 545 s each on 16 vCPUs (AMD EPYC)."]}